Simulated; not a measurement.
{"formula": "Ti3Ni2IrAl3", "space_group": "P-62m", "property": "optical response and colour of a metal", "method": {"name": "r²SCAN", "program": "dft", "known_error": "In our tests on 21 metals, its reflectance near 633 nm missed the measured one by 4 percentage points in the median, but by 19 to 28 in copper, TiN and AuAl₂, and in an earlier test by 38 in VN."}, "notes": ["The spectrum is that of independent particles, without local fields or spin–orbit coupling. The free electrons' damping isn't calculated, but taken as 0.1 eV. The transitions between bands are smeared by 0.1 eV, and their lifetimes, which would smooth peaks and dips, are left out.", "A reflectance is a flat surface's at normal incidence, and the colour is that of its mirror reflection in daylight. They and ε are means over polarisations. The film is free-standing and has that mean ε, and the sunlight is AM1.5G. The sphere is far smaller than the wavelength, and a value for a range is a mean over photon energy.", "These are the figures of the magnetic order that is given, and can change much with that order. The plasma energy and colour can be far off if the moments are false.", "The lowest plasmon is taken as the first energy at which ε₁ rises through zero with an ε₂ under 2, or under 5 if that zero is sharp. The strongest peak of energy loss can lie far higher. Over 8 eV ε₁ often grazes zero, so the plasmon can be many eV wide, and another zero could have counted. Its energy hasn't been tested against measurement."], "caution": "The crystal's structure or ground state is in some doubt; see the notes after the results.", "values": {"unscreened_plasma_energy_of_free_electrons_eV": 2.23, "least_unscreened_plasma_energy_over_polarisations_eV": 1.3, "polarisation_of_plasmon_and_onset": "along c", "lowest_plasmon_eV": 17.6, "interband_onset_eV": null, "reflectance_percent": {"450 nm": 51, "550 nm": 56, "633 nm": 56, "650 nm": 55}, "permittivity_at_633_nm": {"ε1": 5.9, "ε2": 28}, "interband_ε2": {"0.5 eV": 33, "0.75 eV": 28, "1 eV": 33, "1.25 eV": 27, "1.5 eV": 29, "2 eV": 27, "3 eV": 17, "5 eV": 7.8}, "colour_CIELAB": {"L*": 79, "a*": -2, "b*": 4, "C*": 4}, "sunlight_absorbed_by_an_opaque_piece_percent": 45, "daylight_through_a_10_nm_film_percent": 18, "width_of_hyperbolic_range_eV": 0.0, "absorption_of_a_small_sphere_in_water_um2_per_um3": {"400 to 700 nm": 12, "700 to 1350 nm": 3.7}, "mean_interband_ε2_from_800_to_2500_nm": 29}, "structure": {"cell": {"a": 7.113, "c": 2.943}, "sites": [["Ti", "3f", 0.382, 0, 0], ["Ni", "2d", "1/3", "2/3", 0.5], ["Ir", "1a", 0, 0, 0], ["Al", "3g", 0.7075, 0, 0.5]], "relaxed_in": "r²SCAN", "starting_structure": "a calculated one from the Open Quantum Materials Database"}, "ground_state": {"method": "r²SCAN", "program": "dft", "energy_above_hull_meV_per_atom": 97, "magnetic_order": "ferromagnetic"}, "notes_on_the_results": {"notes": ["The free electrons' plasma energy is 2.23 eV (1.3 across c and 3.4 along c). The plasmon is given for light polarised along c, where the crystal conducts best. That polarisation's ε₁ first rises through zero at 0.70 eV, but with an ε₂ of 29 that is too damped to count as a plasmon. The lowest zero that is sharp, or has little loss, is the plasmon at 17.60 eV.", "Up to 8 eV, the mean ε₂ of the transitions between bands has a local peak of 34 at 1.0 eV. For light polarised along c, the ε₂ of the transitions between bands is already over 1 at 0.3 eV, the lowest energy that is looked at, so no onset is given. A clear window, in which it stays under 1 just above the plasmon, is looked for only where the plasmon lies under 5 eV.", "At 633 nm, depending on the polarisation, it reflects 59% across c and 49% along c, a contrast of 9 points by the unrounded values.", "The absorption of a small sphere of it in water has no strong, clear peak between 0.5 and 5 eV, but rises to 64 μm² per μm³ by 5 eV. The sphere's plasmon needs ε₁ near −3.5 and a small ε₂.", "From 2.20 eV to 3.11 eV, ε₁ is negative for one polarisation and positive for another, and that is the widest of several such stretches. But to count as hyperbolic it has to be larger in size than ε₂ in both, and no such range is 0.05 eV wide. Within that stretch it comes nearest at 2.60 eV, where ε is −3.0 + 18i across c and 2.9 + 18i along c.", "The remaining notes are on the crystal's structure and ground state.", "DFT often gives a metal weak moments that the real one lacks, so this one's may not be real."]}, "run_times": {"this_property": ["r²SCAN single point with independent-particle optics (9 atoms, 833 k-points, 122 bands, k·p interpolation between the k-points, spin-polarised): 2.8 min on 4 vCPUs (AMD EPYC)."]}}